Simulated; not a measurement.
{"formula": "CaCoSi4O10", "space_group": "Ccce", "property": "band gap", "method": {"name": "HSE06, without phonons or spin–orbit coupling", "program": "dft", "known_error": "In our tests on 44 magnetic insulators of 3d metals, HSE06 missed the measured gap, mostly an edge of absorption, by 0.7 eV on average, and was usually too wide."}, "notes": ["The least direct gap is taken within one spin.", "Excitations within a partly filled d shell can absorb light far below this gap.", "The remaining notes are on the crystal's structure and ground state.", "r²SCAN+U can choose the wrong magnetic order, or give one to a crystal that really has none.", "With a U, an order of the d orbitals can distort a crystal far more than it really does."], "caution": "The crystal's structure or ground state is in some doubt; see the notes after the results.", "values": {"band_gap_eV": 4.63, "gap_type": "between opposite spins", "valence_top_at": "Γ", "conduction_bottom_at": "Γ", "least_direct_gap_eV": 4.72, "least_direct_gap_at": "Γ", "sizes_of_the_largest_moments_within_atomic_spheres_μB": {"Co": 2.58}}, "structure": {"origin_choice": 2, "cell": {"a": 10.416, "b": 10.444, "c": 15.131}, "sites": [["Ca", "8g", 0, 0.25, 0.0003], ["Co", "8h", 0.25, 0, 0.079], ["Si", "16i", 0.0396, 0.0371, 0.3529], ["Si", "16i", 0.2122, 0.2104, 0.8529], ["O", "8e", 0.294, 0.25, 0.25], ["O", "8f", 0, 0.0399, 0.25], ["O", "16i", 0.0744, 0.0728, 0.0818], ["O", "16i", 0.1024, 0.1024, 0.8742], ["O", "16i", 0.1475, 0.1474, 0.3725], ["O", "16i", 0.1783, 0.1762, 0.5809]], "relaxed_in": "r²SCAN+U (U = 2.3 eV on Co)", "starting_structure": "a calculated one from the Materials Project"}, "ground_state": {"method": "r²SCAN+U", "program": "dft", "energy_above_hull_meV_per_atom": 33, "band_gap_eV": 3.4, "magnetic_order": "ferromagnetic", "kind_of_order_is_decided_in_this_method": false}, "notes_on_the_results": {"notes": ["The valence top is in the majority spin, and the conduction bottom in the other.", "The remaining notes are on the crystal's structure and ground state.", "The crystal's structure is within 0.1 Å of space group P4/ncc.", "The crystal's relaxation began in space group P4/ncc with 64 atoms in the primitive cell, and didn't keep that symmetry.", "The magnetic order is undecided, since the lowest states are too close to rank with confidence.", "The gap depends on the order: in r²SCAN+U and on the same k-points, another state, with opposed spins and no net moment, has a gap that is 0.09 eV wider."]}, "run_times": {"this_property": ["HSE06 single point with band energies (64 atoms, 8 k-points, bands at 3 k-points, spin-polarised): 58 s on 32 vCPUs (AMD EPYC)."]}}